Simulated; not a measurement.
{"formula": "WRu2Ir", "space_group": "Amm2", "property": "optical response and colour of a metal", "method": {"name": "r²SCAN", "program": "dft", "known_error": "In our tests on 21 metals, its reflectance near 633 nm missed the measured one by 4 percentage points in the median, but by 19 to 28 in copper, TiN and AuAl₂, and in an earlier test by 38 in VN."}, "notes": ["The spectrum is that of independent particles, without local fields or spin–orbit coupling. The free electrons' damping isn't calculated, but taken as 0.1 eV. The transitions between bands are smeared by 0.1 eV, and their lifetimes, which would smooth peaks and dips, are left out.", "A reflectance is a flat surface's at normal incidence, and the colour is that of its mirror reflection in daylight. They and ε are means over polarisations. The film is free-standing and has that mean ε, and the sunlight is AM1.5G. The sphere is far smaller than the wavelength, and a value for a range is a mean over photon energy. The dip is the lowest clear local minimum from 390 to 750 nm, and its place is only rough.", "The lowest plasmon is taken as the first energy at which ε₁ rises through zero with an ε₂ under 2, or under 5 if that zero is sharp."], "structure": {"cell": {"a": 4.359, "b": 5.466, "c": 9.502}, "sites": [["W", "2a", 0, 0, 0], ["W", "2b", 0.5, 0, 0.3357], ["Ru", "2a", 0, 0, 0.5025], ["Ru", "2b", 0.5, 0, 0.8352], ["Ru", "4d", 0, 0.249, 0.7525], ["Ir", "4e", 0.5, 0.2488, 0.5851]], "relaxed_in": "r²SCAN", "starting_structure": "a calculated one from the Open Quantum Materials Database"}, "values": {"unscreened_plasma_energy_of_free_electrons_eV": 4.66, "least_unscreened_plasma_energy_over_polarisations_eV": 4.6, "polarisation_of_plasmon_and_onset": "none, as they are those of the mean ε", "lowest_plasmon_eV": null, "interband_onset_eV": null, "reflectance_percent": {"450 nm": 62, "550 nm": 61, "633 nm": 60, "650 nm": 60}, "permittivity_at_633_nm": {"ε1": 17, "ε2": 41}, "dip_in_reflectance": {"wavelength_nm": 690, "reflectance_percent": 59}, "interband_ε2": {"0.5 eV": 103, "0.75 eV": 49, "1 eV": 36, "1.25 eV": 37, "1.5 eV": 38, "2 eV": 41, "3 eV": 42, "5 eV": 14}, "colour_CIELAB": {"L*": 83, "a*": 0, "b*": -1, "C*": 1}, "sunlight_absorbed_by_an_opaque_piece_percent": 37, "daylight_through_a_10_nm_film_percent": 9, "width_of_hyperbolic_range_eV": 0.0, "absorption_of_a_small_sphere_in_water_um2_per_um3": {"400 to 700 nm": 5.9, "700 to 1350 nm": 3.3}, "mean_interband_ε2_from_800_to_2500_nm": 47}, "ground_state": {"method": "r²SCAN", "program": "dft", "energy_above_hull_meV_per_atom": 15, "magnetic_order": "none"}, "notes_on_the_results": {"notes": ["The free electrons' plasma energy is 4.66 eV (4.8 along a, 4.6 along b and 4.6 along c). The mean ε₁ first rises through zero at 1.02 eV, but with an ε₂ of 38 that is too damped to count as a plasmon. The mean ε has no plasmon up to 24 eV.", "The mean ε₂ of the transitions between bands is already over 1 at 0.3 eV, the lowest energy that is looked at, so no onset is given.", "At 633 nm, depending on the polarisation, it reflects 64% along a, 59% along b and 58% along c, a contrast of 6 points.", "The absorption of a small sphere of it in water has no strong, clear peak between 0.5 and 5 eV, but rises to 28 μm² per μm³ by 5 eV. The sphere's plasmon needs ε₁ near −3.5 and a small ε₂.", "From 2.34 eV to 3.24 eV, ε₁ is negative for one polarisation and positive for another, and that is the widest of several such stretches. But to count as hyperbolic it has to be larger in size than ε₂ in both, and no such range is 0.05 eV wide. Within that stretch it comes nearest at 2.96 eV, where ε is −6.2 + 38i along a, 6.8 + 44i along b and 7.4 + 44i along c.", "The remaining notes are on the crystal's structure and ground state.", "The crystal lies 15 meV per atom above another structure of this formula, one built by analogy with a form of WOs₂Ir, in space group Cmcm."]}, "run_times": {"this_property": ["r²SCAN single point with independent-particle optics (8 atoms, 576 k-points, 288-point k-mesh for the optics, 140 bands, k·p interpolation between the k-points): 2.6 min on 4 vCPUs (Intel Xeon)."]}}